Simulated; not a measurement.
{"formula": "Ti5Zn6In", "space_group": "Immm", "property": "altermagnetism and spin splitting", "method": {"name": "r²SCAN", "program": "dft", "known_error": "Its classing of a given order agreed with a second analysis for all 137 antiferromagnets in our tests, so it is as sure as the calculated order and structure."}, "notes": ["The remaining notes are on the crystal's structure and ground state.", "r²SCAN can give a metal moments that are too large, or that the real one lacks, and can choose the wrong order."], "structure": {"cell": {"a": 4.019, "b": 7.752, "c": 12.197}, "sites": [["Ti", "2a", 0, 0, 0], ["Ti", "4i", 0, 0, 0.328], ["Ti", "4j", 0.5, 0, 0.1637], ["Zn", "4h", 0, 0.2543, 0.5], ["Zn", "8l", 0, 0.2481, 0.1704], ["In", "2d", 0.5, 0, 0.5]], "relaxed_in": "r²SCAN", "starting_structure": "a calculated one from the Alexandria database"}, "values": {"is_altermagnet": false, "largest_spin_moment_within_a_sphere_μB": 0.95}, "ground_state": {"method": "r²SCAN", "program": "dft", "energy_above_hull_meV_per_atom": 77, "magnetic_order": "antiferromagnetic"}, "notes_on_the_results": {"notes": ["In the calculated order, spins are parallel out to 2.84 Å, and opposed in all of the Ti2–Ti3 pairs at 3.88 Å and in none of the Ti3–Ti3 pairs at 3.99 Å. An element's sites are numbered as they come in the structure. The real crystal's pattern can be another.", "It isn't an altermagnet, since a translation takes one spin's atoms to the other's, which makes the two spins' bands the same at every k-point. None of the orders that were searched is one."]}}